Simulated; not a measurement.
{"property": "core-level binding energies and their shifts (XPS)", "surface": "bare AlN(10-10)", "species": "SiHCl3 (trichlorosilane), adsorbed whole. Its Si is bonded to 1 N of the surface; 1 of its Cl is bonded to 1 Al of the surface; its H is bonded to 1 Al of the surface.", "structure_from": "r²SCAN+rVV10 in our DFT code relaxed it, after a search with a learned potential. It's the lowest structure found in which the adsorbate stays whole, but the search also met a lower product of a reaction. In that functional it lies at -3.03 eV from the clean slab and the free adsorbate.", "series": ["Core levels after adsorption of the chlorosilanes on bare AlN(10-10), changing the number of Cl", "Core levels after adsorption of SiHCl3 on the bare nonpolar faces of hexagonal semiconductors, changing the compound"], "slab": "The slab was cut from the bulk crystal, with 4 bilayers and a bare, relaxed back. The lowest 2 are held. Here its cell has 48 Al, 48 N, Si, H and 3 Cl in all, on 0.93 nm², which makes 1.08 of the added species per nm².", "definition": "A binding energy is the energy that takes one electron out of that atom's core shell, with the other electrons relaxed and the nuclei held, as in the main line of an X-ray photoelectron spectrum (XPS). It counts from the clean face's vacuum level, with the substrate's own lines held where they are on the clean face, as spectra are aligned in practice. A measured spectrum counts from the sample's Fermi level, and so lies several eV lower, so it's the distances between the lines here, the substrate's included, that compare with one. A shift is this line less the other, so that a positive one is a higher binding energy. Its initial-state part is the change in the depth of the shell's Kohn–Sham level without a hole, and its final-state part is the rest, which is negative where the hole is better screened. Satellites, multiplets and vibrations are left out.", "method": "Plane-wave PAW DFT in VASP 6.6.1, in r²SCAN, HSE06 and PBEsol, all on that one structure, with a cutoff of 450 eV, real-space projectors, Gaussian smearing of 0.05 eV, the Γ point, and the Coulomb kernel cut off across the vacuum. The PAW files are Al_GW, N_GW, Si_GW, H and Cl_GW. Each energy is the difference of two self-consistent total energies, with and without the hole (ΔSCF). The hole is spherical and has no spin, and the rest of the core is frozen. The runs have no spin. The electron leaves the slab. Our own classical correction turns the thin slab, with a hole in every cell, into a thick solid with one hole. It treats the hole as a charge in a layered dielectric (after Komsa and Pasquarello, Phys. Rev. Lett. 110, 095505, 2013), whose permittivity is the slab's own answer to a field in r²SCAN. With a hole the bands' fillings are held, with few or no empty bands, so VASP's warnings of too few bands and of their order are expected. The energy is minimised until a step gains under 3 meV, or for at most 16 steps (twice, if those still gain over 30), in PBEsol from the ground state's orbitals, and then in each other functional from the last one's. That aims at the state which grows out of the ground state, though where the hole pulls an empty level down, electrons can drift into it. Charges are Bader's, from critic2, and count the hole's own. They're only a rough guide to a shift, since a hole makes its atom's basin swell, and the border between two atoms of one element moves easily. So a species' gain of Bader electrons overstates what the hole draws from the slab, most of all where its atom is bonded to the surface. A bond here is a distance within about 0.4 Å of the sum of two covalent radii.", "scale": "The calculation gives only differences, so each functional is made to match one measured line of each element, which no shift depends on: Si 2p3/2 at 107.1 eV in SiH4 gas (our estimate from the 107.3 eV that Ozaki et al., 2016 give for Si 2p, which we take for the doublet's centre); Cl 2p3/2 at 207.39 eV in HCl gas (as given by Beach, 1985); Al 2p3/2 at 72.7 eV from the Fermi level in aluminium (as given by Preobrajenski et al., 2021), with HSE06 made to match r²SCAN on AlCl3 gas instead; N 1s at 405.52 eV in NH3 gas (as given by Jana and Herbert, 2023). ", "known_errors": "Our lab check was on OH, water and small molecules on oxides, half of them on TiO₂. r²SCAN missed 14 measured shifts between two lines of one element in one sample by 0.30 eV on average, or 11% of their mean size (HSE06 by 0.31 eV and PBEsol by 0.29 eV), and by 1.1 at most, and had the right sign in 14 of the 14 of 0.2 eV or more. It missed 4 distances between lines of unlike elements by 0.34 eV on average, or 0.16% (HSE06 by 0.26 eV and PBEsol by 0.53 eV), and by 0.5 at most. That met our own marks. It had no case like this one, with such a species on this sort of substrate, so these values' errors may be larger. The scale of Al is set in a metallic crystal, and carries over to other materials less well. On such scales r²SCAN's binding energies of gases were off from measurements by -0.1 to +0.1 eV for Sn, -1.2 to -0.3 eV for Ti, -1.1 to -0.3 eV for Cr, +0.3 to +0.4 eV for Fe and +0.2 to +0.9 eV for Co (at most 0.3%), and no other element was tested. A distance between such a line and another element's has that error too, and shifts between like compounds should be surer. On the molecules by which we chose the PAW files, r²SCAN's shifts differed on average from those of all-electron PySCF, whose whole core relaxes, by 0.18 eV for Si (7%; 6 molecules; 0.11 eV in the final-state part alone), 0.09 eV for Cl (3%; 7 molecules; 0.03 eV in the final-state part alone), 0.15 eV for Al (6%; 6 molecules; 0.09 eV in the final-state part alone) and 0.04 eV for N (1%; 8 molecules; 0.02 eV in the final-state part alone). In tests on a few insulators and semiconductors, a line moved by 0.03 eV on average and 0.16 at most with the holes twice as far apart, at the same coverage (21 holes, in PBEsol); by 0.03 eV on average and 0.10 at most with a thicker slab (9 holes, in PBEsol); by 0.01 eV on average and 0.08 at most with a finer k-mesh (15 holes, in PBEsol); by 0.03 eV on average and 0.13 at most with a cutoff of 600 eV and exact projectors (9 holes, in r²SCAN). Between our thin slabs of one compound, the distance of the substrate's own lines from each other varies by up to about 0.4 eV (0.7 in SrTiO₃). No shift of a surface species from a free molecule was checked against measurements, and such a one also has the error of the face's vacuum level. The lines are for this coverage, and include the field of the species in the other cells. In three PBEsol tests outside metals, a quarter of the coverage moved a line by 0.14 to 0.37 eV, or 14 to 27% of the species' change to the vacuum level. A line also depends on its structure: bonds 0.02 Å shorter moved one molecule's Hf 4f by 0.22 eV.", "doubts_on_the_structure": ["It counts as whole, but has 1 Si–Cl bond stretched by over 18%, and so has gone part of the way to a reaction."], "substrate": {"about": "Its own lines are of a hole on one atom near the clean slab's middle, which is only 4 Å under its outermost atoms, moved by their initial-state shifts to the mean of that element's atoms there.", "binding_energy_eV": {"Al 2p3/2": {"r²SCAN": 77.53, "HSE06": 77.4, "PBEsol": 77.48}, "N 1s": {"r²SCAN": 401.11, "HSE06": 401.12, "PBEsol": 401.35}}, "electronic_permittivity_in_the_slab's_middle_in_r²SCAN": 4.3, "change_of_the_vacuum_level_from_the_clean_face's_in_r²SCAN_eV": 0.5}, "lines": [{"line": "Si 2p3/2", "atom": "Si1", "which_is": "Si in SiHCl3, bonded to H and 3 Cl, and to N of the surface", "atoms_like_it_with_itself": 1, "bond_lengths_ang": {"H": [1.7], "Cl": [2.04, 2.04, 2.51], "surface N": [1.72]}, "height_over_the_clean_face's_outermost_heavy_atom_ang": 1.8, "binding_energy_eV": {"r²SCAN": 107.97, "HSE06": 108.06, "PBEsol": 107.78}, "shifts": [{"from": "free SiHCl3's Si bonded to H and 3 Cl", "eV": {"r²SCAN": -1.57, "HSE06": -1.54, "PBEsol": -1.6}, "initial-state_part_in_r²SCAN_eV": 0.03, "final-state_part_in_r²SCAN_eV": -1.6}], "in_r²SCAN": {"bader_charge_without_and_with_the_hole_e": [2.86, 2.27], "species'_gain_of_bader_electrons_with_the_hole": 0.45, "correction_for_the_hole's_images_already_included_eV": 3.68}}, {"line": "Cl 2p3/2", "atom": "Cl2", "which_is": "Cl in SiHCl3, bonded to Si, and to Al of the surface", "atoms_like_it_with_itself": 1, "bond_lengths_ang": {"Si": [2.51], "surface Al": [2.26]}, "height_over_the_clean_face's_outermost_heavy_atom_ang": 2.1, "binding_energy_eV": {"r²SCAN": 204.25, "HSE06": 204.19, "PBEsol": 204.27}, "shifts": [{"from": "free SiHCl3's Cl bonded to Si", "eV": {"r²SCAN": -2.35, "HSE06": -2.4, "PBEsol": -2.32}, "initial-state_part_in_r²SCAN_eV": -0.7, "final-state_part_in_r²SCAN_eV": -1.65}], "in_r²SCAN": {"bader_charge_without_and_with_the_hole_e": [-0.79, -0.04], "species'_gain_of_bader_electrons_with_the_hole": 0.18, "correction_for_the_hole's_images_already_included_eV": 3.68}}, {"line": "Cl 2p3/2", "atom": "Cl3", "which_is": "Cl in SiHCl3, bonded to Si", "atoms_like_it_with_itself": 2, "bond_lengths_ang": {"Si": [2.04]}, "height_over_the_clean_face's_outermost_heavy_atom_ang": 3.0, "binding_energy_eV": {"r²SCAN": 204.81, "HSE06": 204.79, "PBEsol": 204.79}, "shifts": [{"from": "free SiHCl3's Cl bonded to Si", "eV": {"r²SCAN": -1.79, "HSE06": -1.81, "PBEsol": -1.8}, "initial-state_part_in_r²SCAN_eV": -0.42, "final-state_part_in_r²SCAN_eV": -1.37}], "in_r²SCAN": {"bader_charge_without_and_with_the_hole_e": [-0.73, 0.01], "species'_gain_of_bader_electrons_with_the_hole": 0.18, "correction_for_the_hole's_images_already_included_eV": 3.83}}, {"line": "Al 2p3/2", "atom": "Al4", "which_is": "surface Al bonded to 3 N, and to Cl of the species", "atoms_like_it_with_itself": 1, "bond_lengths_ang": {"N": [1.8, 1.89, 1.89], "species Cl": [2.26]}, "height_over_the_clean_face's_outermost_heavy_atom_ang": 0.0, "binding_energy_eV": {"r²SCAN": 78.03, "HSE06": 77.92, "PBEsol": 77.94}, "shifts": [{"from": "the substrate's own line", "eV": {"r²SCAN": 0.49, "HSE06": 0.52, "PBEsol": 0.46}, "initial-state_part_in_r²SCAN_eV": 0.36, "final-state_part_in_r²SCAN_eV": 0.13}], "in_r²SCAN": {"bader_charge_without_and_with_the_hole_e": [2.39, 2.64], "correction_for_the_hole's_images_already_included_eV": 3.39}}, {"line": "N 1s", "atom": "N5", "which_is": "surface N bonded to 3 Al, and to Si of the species", "atoms_like_it_with_itself": 1, "bond_lengths_ang": {"Al": [1.94, 1.94, 1.95], "species Si": [1.72]}, "height_over_the_clean_face's_outermost_heavy_atom_ang": 0.1, "binding_energy_eV": {"r²SCAN": 402.27, "HSE06": 402.29, "PBEsol": 402.43}, "shifts": [{"from": "the substrate's own line", "eV": {"r²SCAN": 1.16, "HSE06": 1.17, "PBEsol": 1.07}, "initial-state_part_in_r²SCAN_eV": 0.96, "final-state_part_in_r²SCAN_eV": 0.2}], "in_r²SCAN": {"bader_charge_without_and_with_the_hole_e": [-2.36, -1.76], "correction_for_the_hole's_images_already_included_eV": 3.47}}, {"line": "Al 2p3/2", "atom": "Al6", "which_is": "surface Al bonded to H and 3 N", "atoms_like_it_with_itself": 1, "bond_lengths_ang": {"H": [1.72], "N": [1.83, 1.83, 1.95]}, "height_over_the_clean_face's_outermost_heavy_atom_ang": 0.0, "binding_energy_eV": {"r²SCAN": 78.72, "HSE06": 78.65, "PBEsol": 78.58}, "shifts": [{"from": "the substrate's own line", "eV": {"r²SCAN": 1.19, "HSE06": 1.24, "PBEsol": 1.1}, "initial-state_part_in_r²SCAN_eV": 1.13, "final-state_part_in_r²SCAN_eV": 0.06}], "in_r²SCAN": {"bader_charge_without_and_with_the_hole_e": [2.38, 2.57], "correction_for_the_hole's_images_already_included_eV": 3.41}}], "agreement_of_the_functionals": {"shifts_whose_sign_they_agree_on": 6, "shifts_whose_sign_they_disagree_on": 0, "their_mean_span": "0.08 eV, or 5% of the shifts' mean size"}, "clean_face's_top_atoms'_binding_energies_in_r²SCAN_eV": ["N bonded to 3 Al, 0.0 Å deep: 400.17", "Al bonded to 3 N, 0.2 Å deep: 78.31", "Al bonded to 4 N, 0.8 Å deep: 77.14", "N bonded to 4 Al, 0.8 Å deep: 401.69"], "structure": {"about": "In Å, with z along the outward normal. The atoms with lines are numbered, and the rest of the species and the slab's nearest atoms follow.", "cell_ang": [[10.556, 0.0, 0.0], [-4.685, 8.773, 0.0], [0.0, 0.0, 22.0]], "atoms": ["Si1 0.00 0.00 0.00", "Cl2 -1.18 2.20 0.28", "Cl3 -1.43 -0.88 1.15", "Al4 -1.61 3.01 -1.79", "N5 -0.06 0.12 -1.71", "Al6 0.85 -1.59 -1.85", "H 0.80 -1.50 -0.14", "Cl 1.53 0.70 1.15", "N -2.45 4.60 -1.83", "N -0.29 -2.77 -2.66", "N 2.47 -1.29 -2.66", "N -2.60 1.64 -2.64", "N 0.08 3.08 -2.64", "Al -1.77 -0.04 -2.61", "Al 1.02 1.45 -2.61", "Al -4.07 4.32 -2.59", "Al -1.33 5.79 -2.59", "Al -0.57 -2.22 -4.48", "Al 2.16 -0.76 -4.48", "Al -2.91 2.19 -4.46", "Al -0.20 3.63 -4.46", "Al 1.12 4.45 -2.00", "Al -4.32 1.54 -2.00", "N 2.65 1.62 -1.83", "N -2.81 -1.30 -1.83", "N -1.45 -0.54 -4.43", "N 1.25 0.90 -4.43", "Al 3.49 0.08 -2.01", "Al -2.00 -2.86 -2.01", "N 1.08 -2.01 -5.34", "N -3.81 3.84 -4.46", "N -1.07 5.31 -4.46"]}, "run_times": ["the ground state of a slab in VASP, in PBEsol and then r²SCAN and then HSE06, with its answer to a field (101 atoms): 854 s on 16 vCPUs (AMD EPYC).", "a core hole of a slab in VASP, in PBEsol and then r²SCAN and then HSE06, 6 runs (101 atoms): 221 to 426 s each on 16 vCPUs (AMD EPYC, Intel Xeon)."]}